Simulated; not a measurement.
{"material": "amorphous SiO₂/largely crystalline HfO₂ with an oxide layer of 50% Lu and 50% P", "family": "dipole layers between amorphous silica and largely crystalline hafnia", "design": {"dopant": "P", "codopant": "Lu", "share": 50}, "added_cations_1e14_per_cm2": {"Lu": 3.63, "P": 3.63}, "method": "Learned potentials made this structure. NEP89 quenched the two films, and PET-MAD relaxed them, and then, with every mass set to 25 u, melted the middle of the stack at 5000 K, held it at 3200 K for 4.5 ps, cooled it to 1400 K in 9 ps and then to 100 K, and relaxed it. r²SCAN at 500 eV (PAW, Γ point, dipole correction) then relaxed it for up to 12 steps, towards 0.12 eV/Å. Atoms tagged 0 stayed where the potentials put them, and those tagged 2 moved as one body. The undoped stacks' and crystalline oxides' values were calculated beforehand in the DFT code, with the same PAW files. A threshold shift is the vacuum step of a blank, which is the same stack with a layer of HfO₂, less this stack's. In trials with P alone, no chain of bonds joined the silica to the hafnia in 3 of 16 cells. The shift of such a cell is that of two separate faces with the oxide between them, and not of a bonded gate stack.", "check_against_measurements": "This method missed its check: for six elements, differences between mean shifts were 0.32 V off, where 0.25 was allowed and predicting no change gives 0.44. That supports a large change's direction, and not its size. The other quantities are unchecked. No measured shift was compared for Lu. No measured shift was compared for P.", "limits": "There is no silicon channel, gate metal or fixed charge, and the layer was put at the interface by hand. The potentials have no explicit long-range electrostatics. PET-MAD's energies favour large dipoles more than r²SCAN's do, so it probably exaggerates differences between layers. The slab's free faces can set its gap. The melt's height is fixed by an assumed volume for each oxide, which the added thickness mostly repeats.", "note": "This is one small glass. Its step scatters from glass to glass by 0.6 to 1.2 V, depending on the layer, so only the mean of many is a prediction. A state's shares are as the DFT code divides it among the atoms, and another division would give other shares.", "zero_of_the_shifts": "The blank only adds HfO₂ to HfO₂, which should shift nothing, yet its vacuum step lies 0.26 ± 0.05 V from that of the stack with no layer, for an unknown cause. So the zero of these shifts is unsure by about that much, and those from the blank were mostly more negative than the measured ones.", "threshold_shift_of_all_cells_V": {"mean": -0.295, "standard_error": 0.094, "cells": 126, "mean_from_the_stack_with_no_layer": -0.034}, "r2SCAN": {"vacuum_step_hafnia_less_silica_eV": 0.607, "slab_gap_eV": 4.227, "highest_filled_state_shares": {"Si": 0.0, "O": 0.95, "Hf": 0.03, "Lu": 0.02, "P": 0.0}, "lowest_empty_state_shares": {"Si": 0.0, "O": 0.4, "Hf": 0.59, "Lu": 0.01, "P": 0.0}, "threshold_shift_V": -1.003, "largest_force_left_eV_per_angstrom": 0.082, "dopants": {"Lu": {"effective_coordination_number": 6.04, "oxygen_bond_angstrom": 2.254, "share_of_its_oxygens_on_Si": 0.13, "share_of_its_oxygens_on_Hf": 0.61}, "P": {"effective_coordination_number": 3.98, "oxygen_bond_angstrom": 1.539, "share_of_its_oxygens_on_Si": 0.0, "share_of_its_oxygens_on_Hf": 0.56}}, "Si_O_Si_bridges": 47, "oxygens_on_one_Si": 2, "O_O_bonds": 0}, "structure_from_the_learned_potentials": {"cell_angstrom": [10.5, 10.5, 31.0], "elements": "Si O O Si Si Si Si O O Si Si O Si O O O O O O Si O O Si O O O O Si O Si O Si O O O O O O Si O O O Si O Si O Si Si O Si O Si Si O O Si O O O O O O O Si O Si O O O O O O O O O O Hf O O O O O O Hf Hf O Hf Hf Hf Hf O Hf O O Hf Hf Hf O O O O O O Hf Hf O O O O O O O Hf O O Hf O O O O O Hf O Hf O O O O O O O Hf O Hf O Hf Hf O O O Hf O Hf Hf O O O O O Lu O O O P P O O Lu O O P O O O Lu P Lu O", "tags": "111001111100101010001101100110101000101010111000011100101001101101110101111211211211111112111211211121221121112122111221211122121221121121112211111111111111111111111111", "positions_angstrom": [[0.378, 0.874, 13.409], [4.276, 4.395, 10.819], [3.539, 8.159, 11.876], [3.596, 3.694, 6.769], [5.059, 10.08, 8.589], [7.381, 4.793, 12.275], [1.808, 5.517, 12.851], [10.041, 2.259, 13.498], [10.147, 7.939, 15.894], [2.037, 8.402, 12.451], [6.963, 6.134, 8.357], [6.933, 4.547, 8.647], [10.021, 9.504, 11.172], [4.485, 0.013, 5.379], [5.919, 4.519, 12.936], [4.47, 0.942, 7.893], [0.439, 0.344, 14.945], [0.477, 1.61, 8.036], [4.698, 9.013, 7.441], [1.615, 8.083, 7.228], [3.552, 8.303, 15.694], [10.237, 5.805, 9.511], [4.222, 6.594, 6.722], [10.222, 3.789, 11.312], [7.584, 3.8, 10.995], [10.227, 4.294, 7.378], [6.672, 10.283, 8.756], [4.644, 9.273, 11.478], [4.183, 0.147, 12.312], [5.058, 1.201, 6.376], [8.582, 4.422, 13.286], [3.952, 9.093, 5.978], [10.017, 10.456, 9.868], [4.401, 7.62, 5.441], [2.312, 8.982, 6.019], [0.42, 6.954, 7.156], [1.551, 7.053, 13.196], [8.428, 6.353, 7.654], [4.249, 3.128, 9.767], [5.656, 6.439, 7.464], [0.977, 8.745, 11.278], [4.059, 3.789, 8.317], [3.238, 1.485, 11.94], [3.26, 1.959, 10.377], [7.129, 3.229, 9.547], [4.502, 2.638, 5.925], [7.608, 0.792, 7.857], [0.862, 3.185, 7.853], [8.03, 2.126, 8.728], [7.334, 7.709, 11.071], [2.144, 9.397, 13.719], [0.611, 4.711, 10.331], [9.959, 5.845, 7.895], [2.048, 3.235, 6.753], [8.749, 8.497, 11.088], [10.395, 0.1, 8.29], [6.897, 7.171, 9.605], [1.39, 3.783, 9.28], [3.802, 5.15, 6.121], [4.359, 9.696, 9.954], [1.73, 1.229, 12.465], [8.996, 0.065, 7.428], [0.744, 4.564, 13.573], [4.444, 4.184, 12.413], [0.916, 9.347, 8.029], [9.997, 3.737, 12.927], [5.728, 2.465, 9.816], [6.141, 8.696, 11.628], [6.688, 1.162, 6.541], [1.722, 5.425, 11.247], [2.917, 7.122, 7.637], [7.482, 6.367, 11.956], [4.031, 0.055, 21.656], [1.422, 3.707, 21.063], [9.227, 7.556, 21.968], [6.778, 0.306, 25.621], [3.122, 1.093, 20.025], [9.966, 9.475, 20.606], [8.708, 6.083, 23.981], [9.462, 4.945, 16.509], [5.392, 9.945, 18.949], [9.972, 4.043, 23.24], [1.714, 6.415, 15.653], [8.627, 8.898, 16.941], [8.39, 4.084, 20.301], [4.639, 1.568, 16.332], [1.017, 9.272, 19.241], [5.622, 5.554, 20.583], [0.235, 2.373, 22.13], [5.306, 5.883, 24.491], [9.351, 7.47, 18.302], [5.664, 2.229, 22.619], [3.77, 7.798, 22.225], [3.619, 9.474, 24.449], [4.856, 8.824, 20.97], [10.332, 5.95, 22.785], [7.645, 7.661, 23.275], [4.007, 2.522, 21.452], [3.369, 5.128, 13.273], [3.063, 9.496, 19.568], [6.69, 4.884, 25.465], [1.433, 0.854, 18.853], [0.41, 7.584, 23.745], [5.538, 9.925, 24.431], [1.461, 5.657, 20.262], [3.482, 5.098, 20.404], [7.452, 2.749, 23.531], [6.158, 6.198, 22.627], [4.976, 7.306, 19.695], [3.87, 6.168, 17.458], [2.03, 2.546, 23.366], [7.515, 6.069, 20.074], [2.782, 0.618, 23.193], [6.104, 7.954, 24.601], [5.515, 4.522, 18.757], [8.462, 7.866, 20.14], [2.404, 10.344, 16.483], [6.424, 0.338, 22.814], [4.664, 4.17, 23.468], [1.462, 5.16, 18.376], [3.552, 6.614, 24.993], [2.959, 3.99, 22.441], [7.521, 3.282, 16.128], [0.847, 1.132, 16.911], [8.587, 9.34, 23.892], [9.931, 0.874, 23.336], [5.715, 9.509, 14.599], [8.943, 2.47, 25.57], [9.305, 2.475, 20.827], [1.879, 5.709, 22.958], [4.499, 1.36, 24.017], [3.531, 4.387, 18.319], [1.266, 7.574, 20.47], [8.22, 0.999, 24.452], [9.964, 5.404, 20.775], [10.227, 9.389, 22.67], [8.344, 4.126, 24.666], [6.869, 8.486, 21.424], [1.574, 0.912, 21.447], [6.615, 3.765, 21.165], [2.502, 7.742, 23.749], [1.497, 9.673, 23.497], [1.518, 8.703, 15.643], [0.339, 6.359, 17.029], [5.765, 6.973, 14.659], [4.174, 3.959, 16.115], [4.033, 2.416, 18.796], [9.86, 2.515, 16.804], [6.147, 8.226, 16.822], [4.083, 8.251, 17.886], [7.807, 9.408, 18.971], [8.287, 3.708, 18.354], [2.299, 2.767, 16.988], [6.319, 8.261, 15.259], [3.485, 2.556, 15.99], [6.881, 1.366, 19.284], [1.6, 8.027, 17.724], [3.896, 10.435, 14.841], [10.214, 10.04, 17.52], [4.094, 2.644, 12.69], [6.782, 0.019, 18.589], [7.847, 8.42, 15.114], [7.159, 0.203, 17.11], [9.951, 10.369, 12.53], [6.111, 2.7, 17.736], [8.798, 3.612, 16.863], [3.886, 6.177, 15.376], [2.872, 2.007, 14.73]]}, "structure_after_r2SCAN": {"cell_angstrom": [10.5, 10.5, 31.0], "elements": "Si O O Si Si Si Si O O Si Si O Si O O O O O O Si O O Si O O O O Si O Si O Si O O O O O O Si O O O Si O Si O Si Si O Si O Si Si O O Si O O O O O O O Si O Si O O O O O O O O O O Hf O O O O O O Hf Hf O Hf Hf Hf Hf O Hf O O Hf Hf Hf O O O O O O Hf Hf O O O O O O O Hf O O Hf O O O O O Hf O Hf O O O O O O O Hf O Hf O Hf Hf O O O Hf O Hf Hf O O O O O Lu O O O P P O O Lu O O P O O O Lu P Lu O", "tags": "111001111100101010001101100110101000101010111000011100101001101101110101111211211211111112111211211121221121112122111221211122121221121121112211111111111111111111111111", "positions_angstrom": [[0.439, 0.869, 13.484], [4.299, 4.413, 10.813], [3.576, 8.156, 11.882], [3.596, 3.694, 6.769], [5.059, 10.08, 8.589], [7.43, 4.801, 12.277], [1.85, 5.522, 12.872], [10.103, 2.258, 13.54], [10.298, 7.84, 16.018], [2.087, 8.405, 12.5], [6.963, 6.134, 8.357], [6.933, 4.547, 8.647], [10.069, 9.526, 11.208], [4.485, 0.013, 5.379], [5.96, 4.54, 12.922], [4.47, 0.942, 7.893], [0.531, 0.342, 15.01], [0.477, 1.61, 8.036], [4.698, 9.013, 7.441], [1.615, 8.083, 7.228], [3.678, 8.206, 15.773], [10.249, 5.796, 9.51], [4.222, 6.594, 6.722], [10.258, 3.782, 11.332], [7.613, 3.808, 10.989], [10.227, 4.294, 7.378], [6.672, 10.283, 8.756], [4.679, 9.268, 11.478], [4.256, 0.148, 12.316], [5.058, 1.201, 6.376], [8.621, 4.41, 13.29], [3.952, 9.093, 5.978], [10.054, 10.457, 9.879], [4.401, 7.62, 5.441], [2.312, 8.982, 6.019], [0.42, 6.954, 7.156], [1.573, 7.052, 13.219], [8.428, 6.353, 7.654], [4.255, 3.133, 9.78], [5.656, 6.439, 7.464], [1.027, 8.774, 11.326], [4.059, 3.789, 8.317], [3.288, 1.483, 11.983], [3.277, 1.963, 10.409], [7.137, 3.234, 9.555], [4.502, 2.638, 5.925], [7.608, 0.792, 7.857], [0.862, 3.185, 7.853], [8.03, 2.126, 8.728], [7.383, 7.716, 11.07], [2.254, 9.361, 13.788], [0.63, 4.713, 10.348], [9.959, 5.845, 7.895], [2.048, 3.235, 6.753], [8.793, 8.517, 11.094], [10.395, 0.1, 8.29], [6.927, 7.17, 9.605], [1.39, 3.783, 9.28], [3.802, 5.15, 6.121], [4.369, 9.682, 9.953], [1.795, 1.215, 12.532], [8.996, 0.065, 7.428], [0.794, 4.558, 13.585], [4.484, 4.201, 12.408], [0.916, 9.347, 8.029], [10.044, 3.727, 12.953], [5.735, 2.47, 9.813], [6.18, 8.696, 11.613], [6.688, 1.162, 6.541], [1.742, 5.432, 11.261], [2.917, 7.122, 7.637], [7.546, 6.374, 11.949], [4.195, -0.083, 21.785], [1.594, 3.542, 21.195], [9.386, 7.401, 22.107], [6.937, 0.153, 25.762], [3.276, 0.969, 20.162], [10.133, 9.324, 20.746], [8.867, 5.93, 24.122], [9.608, 4.859, 16.684], [5.549, 9.822, 19.088], [10.131, 3.889, 23.381], [1.848, 6.306, 15.715], [8.798, 8.8, 17.078], [8.552, 3.939, 20.451], [4.805, 1.455, 16.432], [1.17, 9.149, 19.366], [5.795, 5.43, 20.729], [0.391, 2.224, 22.275], [5.465, 5.73, 24.632], [9.53, 7.373, 18.434], [5.821, 2.093, 22.757], [3.942, 7.647, 22.366], [3.778, 9.321, 24.59], [5.008, 8.685, 21.107], [10.489, 5.797, 22.934], [7.804, 7.508, 23.416], [4.162, 2.376, 21.586], [3.416, 5.14, 13.274], [3.212, 9.364, 19.697], [6.849, 4.731, 25.606], [1.605, 0.736, 18.958], [0.569, 7.431, 23.886], [5.697, 9.772, 24.572], [1.617, 5.502, 20.396], [3.643, 4.967, 20.532], [7.611, 2.596, 23.673], [6.323, 6.045, 22.762], [5.128, 7.175, 19.817], [4.032, 6.052, 17.55], [2.189, 2.393, 23.507], [7.686, 5.93, 20.206], [2.941, 0.465, 23.335], [6.263, 7.8, 24.742], [5.678, 4.396, 18.889], [8.621, 7.735, 20.282], [2.526, 10.275, 16.525], [6.583, 0.185, 22.955], [4.823, 4.017, 23.609], [1.631, 5.061, 18.501], [3.711, 6.461, 25.134], [3.114, 3.839, 22.59], [7.669, 3.205, 16.268], [0.999, 1.051, 17.035], [8.746, 9.187, 24.034], [10.09, 0.721, 23.477], [5.865, 9.369, 14.65], [9.102, 2.317, 25.712], [9.462, 2.332, 20.972], [2.038, 5.556, 23.1], [4.658, 1.207, 24.159], [3.708, 4.287, 18.45], [1.429, 7.424, 20.543], [8.379, 0.846, 24.593], [10.132, 5.238, 20.925], [10.387, 9.235, 22.823], [8.504, 3.972, 24.807], [7.022, 8.329, 21.554], [1.736, 0.763, 21.577], [6.773, 3.632, 21.309], [2.661, 7.589, 23.89], [1.656, 9.52, 23.638], [1.652, 8.618, 15.736], [0.521, 6.263, 17.141], [5.922, 6.848, 14.794], [4.346, 3.851, 16.194], [4.18, 2.295, 18.909], [10.016, 2.431, 16.908], [6.241, 8.165, 16.926], [4.228, 8.13, 18.008], [7.959, 9.277, 19.106], [8.456, 3.552, 18.504], [2.467, 2.653, 17.053], [6.462, 8.151, 15.375], [3.665, 2.452, 16.07], [7.03, 1.233, 19.467], [1.774, 7.94, 17.808], [4.049, 10.324, 14.928], [10.38, 9.94, 17.615], [4.143, 2.663, 12.689], [6.94, -0.101, 18.748], [7.992, 8.304, 15.265], [7.316, 0.126, 17.277], [10.006, 10.387, 12.568], [6.263, 2.552, 17.877], [8.948, 3.517, 17.007], [4.018, 6.059, 15.472], [3.093, 1.92, 14.785]]}, "run_times": ["melt and quench of 2 cells with the learned potential PET-MAD, 64 runs (168 atoms): 2,691 to 5,800 s each on 4 vCPUs (AMD EPYC, Intel Xeon).", "r²SCAN relaxation, 128 runs (168 atoms): 142 to 1,393 s each on 16 vCPUs (AMD EPYC, Intel Xeon).", "HSE06 single point, 4 runs (168 atoms): 432 to 876 s each on 16 vCPUs (AMD EPYC, Intel Xeon)."]}